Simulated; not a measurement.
{"step": "CH2C(C)C* → CH2CC* + C*", "face": "Ru(0001)", "about": "Part of a network of reactions for the thermal atomic layer deposition of Ru on itself. The slab was cut from the crystal at rev-vdW-DF2's lattice (a = 2.711, c = 4.276 Å), and is 6.4 Å thick, with its lowest 50% of atoms held. In rev-vdW-DF2's tests of this slab with Cl, CO and an adatom, a finer k-mesh than the energies' moved an energy of adsorption by up to 0.01 eV (0.5%), a wider cell (where the site was the same) by 0.01 eV (0.6%), and more held layers by 0.07 eV (3.3%), where the percentages are of those energies' mean size.", "method": "Plane-wave PAW DFT in our DFT code. rev-vdW-DF2 made the structures and vibrations, from starts that learned potentials proposed, and r²SCAN+rVV10, optB88-vdW and RPBE are single points on those structures. optB88-vdW is close kin to rev-vdW-DF2, so their agreement shows little, and RPBE has no dispersion, so it binds large fragments too weakly. A star marks what is adsorbed. Each fragment is alone in its cell on a clean face, where a film that grows is crowded and rough. Energies are electronic, with no zero-point energy unless they say so. The slab is Ru64, with its lowest 32 atoms held, in a cell of 1.02 nm² by 25 Å, with a dipole correction. Its k-mesh is 2×2 shifted for structures and 3×3 shifted for energies, which are extrapolated from a Gaussian smearing of 0.2 eV. Each energy had a search for lower electronic states. rev-vdW-DF2's also tested for a magnet, and the other methods have spin only where it found one. Wavenumbers are with the slab held still, so by the reduced mass the stretch of a bond to one of its atoms is too low, by up to about half where that atom is much the lighter. Reactants and products are each at their lowest found, and apart, from runs that aren't among those timed here. Atoms count as bonded within 1.22 times the sum of their covalent radii plus 0.1 Å, and hollows of different stacking aren't told apart.", "search": "The learned potential PET-MAD began 18 scans and 40 guesses with the bonds half made, and refined the lowest, which it also tried at 24 other places. DFT tried 1 of the lowest paths, and a lower one may exist. Moves between sites and conformers are taken to be faster than the step. One calculator jumped between all these structures, which is the likely cause of any warning on its trajectory's energy.", "known_errors": ["Against 15 barriers of small molecules on Ru, Rh, Ir and NiAl, derived from measurements (three are those of functionals that match molecular beams, one of them RPBE), the mean absolute error was 0.41 eV (46% of the mean size) in rev-vdW-DF2, 0.50 (55%) in r²SCAN+rVV10, 0.35 (39%) in optB88-vdW and 0.16 (18%) in RPBE. On average rev-vdW-DF2 put the 7 from the gas 0.56 eV (77%) too low, the 5 splittings on the surface 0.29 eV (31%) too low and the 3 recombinations 0.28 eV (22%) too high. In rev-vdW-DF2, 29 differences between them of over 0.2 eV (0.87 on average) were 58% off, and 86% had the right sign. So rev-vdW-DF2 missed our pass mark (0.2 eV and 25%, with differences under 50% off and 85% right in sign). RPBE met it. Trends between faces are barely tested. No measured case had a halogen, a precursor or a large ligand, or was on Mo or a silicide.", "A random 162 steps were searched again on PET-MAD alone, about three times as hard and from another seed. In rev-vdW-DF2 its top was over 0.1 eV lower (about 14% of a typical barrier) in 24, and that much higher in 11. Only 10 of the lower ones were converged saddles that lead to the products, and those were at most 0.5 eV lower.", "As a test of the program alone, VASP made r²SCAN+rVV10 single points on the same structures for 1099 steps of smaller fragments without spin. Its barriers differed from our DFT code's by a mean 0.004 eV (0.6% of their mean size), and by at most 0.03."], "outcome": "The top is a saddle that was converged on DFT's forces, with a negative curvature along its mode. DFT relaxations from its two sides gave the structures before and after it. Those could stop at 0.05 eV/Å, so either may be a shelf and no true minimum.", "top_above_the_reactants_eV": {"rev-vdW-DF2": 0.5, "r²SCAN+rVV10": 0.55, "optB88-vdW": 0.42, "RPBE": 0.29, "range": "0.26 eV, 59% of their mean size (0.13 eV without RPBE)"}, "reaction_energy_eV": {"rev-vdW-DF2": -0.64, "r²SCAN+rVV10": -0.77, "optB88-vdW": -0.68, "RPBE": -0.7, "range": "0.13 eV, 19% of their mean size (0.13 eV without RPBE)", "signs": "agree"}, "rates": {"about": "By transition-state theory, at kT/h over the highest in free energy of the top and the two sides, with no tunnelling, diffusion or count of equivalent paths. Where two fragments meet, a constant is per site, and is to be multiplied by both coverages. The adsorbate's atoms vibrate harmonically on a rigid slab, with imaginary modes and those under 50 cm⁻¹ raised to that, which understates the entropy of what is loosely bound.", "°C": [200, 300, 400], "forward": {"rev-vdW-DF2_zero_point_change_to_the_top_eV": -0.04, "rev-vdW-DF2_prefactor_over_the_top_at_300_°C_per_s": "2.1e+13", "log10_rate_constant_per_s": {"rev-vdW-DF2": [8.3, 9.3, 9.9], "r²SCAN+rVV10": [7.8, 8.8, 9.5], "optB88-vdW": [9.2, 10.0, 10.5], "RPBE": [10.6, 11.1, 11.5], "range": [2.8, 2.3, 2.0], "range_without_RPBE": [1.4, 1.2, 1.0]}}, "backward": {"rev-vdW-DF2_zero_point_change_to_the_top_eV": 0.01, "rev-vdW-DF2_prefactor_over_the_top_at_300_°C_per_s": "6.0e+12", "log10_rate_constant_per_s": {"rev-vdW-DF2": [0.5, 2.7, 4.2], "r²SCAN+rVV10": [-1.4, 1.1, 2.8], "optB88-vdW": [1.0, 3.1, 4.5], "RPBE": [2.1, 4.0, 5.3], "range": [3.5, 2.9, 2.5], "range_without_RPBE": [2.4, 2.0, 1.7]}}}, "in_rev-vdW-DF2": {"apart": {"CH2C(C)C*": "C to 3 Ru (×2); C to 1 Ru (×2)", "C*": "C to 3 Ru", "CH2CC*": "C to 3 Ru (×2); C to 1 Ru"}, "along_the_path": {"before": {"eV_against_the_top_on_the_structures_mesh": -0.51, "parting_C2–C3_Å": 1.5, "bonded": "C to 3 Ru (×2); C to 1 Ru (×2)"}, "top": {"eV_against_the_top_on_the_structures_mesh": 0.0, "parting_C2–C3_Å": 1.89, "bonded": "C to 3 Ru (×2); C to 1 Ru"}, "after": {"eV_against_the_top_on_the_structures_mesh": -0.4, "parting_C2–C3_Å": 2.69, "bonded": "C to 3 Ru (×2); C to 1 Ru"}}, "at_the_top": {"bonds_to_the_slab_Å": {"C1–Ru(s)": [2.0, 2.03, 2.1], "C2–Ru(s)": [2.15], "C3–Ru(s)": [1.95, 1.97, 1.99]}, "own_bonds_Å": {"C1–C2": 1.43, "C2–C3": 1.89, "C2–C4": 1.35, "C4–H5": 1.09, "C4–H6": 1.09}, "bader_charge_e": -1.02, "bader_charges_e": {"C1": -0.47, "C2": -0.15, "C3": -0.55, "C4": 0.03, "H5": 0.07, "H6": 0.06}, "work_function_eV": {"clean": 5.3, "with_it": 4.92}, "d_band_centre_of_the_bonded_atoms_when_clean_eV": -1.46, "largest_move_of_a_slab_atom_Å": 0.13, "wavenumbers_cm-1": "343i 106 171 341 379 414 471 520 554 572 621 845 981 1011 1382 1573 3051 3147", "structure_Å": "C1 0.00 0.00 1.29; C2 0.19 1.18 2.08; C3 1.33 2.37 1.16; C4 -0.01 1.59 3.34; H5 0.15 2.63 3.62; H6 -0.27 0.87 4.12; Ru(s) -1.47 -0.75 0.11; Ru(s) 1.38 -0.79 0.08; Ru(s) -0.12 1.65 0.01; Ru(s) 2.74 1.59 0.08; Ru(s) 1.29 4.03 0.11"}}, "run_times": ["a search for a fragment's poses with the learned potential PET-MAD (70 atoms): 135 s on 16 vCPUs (AMD EPYC).", "a search for a step's saddles with the learned potential PET-MAD (70 atoms): 286 s on 16 vCPUs (AMD EPYC).", "rev-vdW-DF2 search for a saddle and its ends in our DFT code, with the learned potential PET-MAD choosing the steps (70 atoms): 347 s on 16 vCPUs (AMD EPYC).", "rev-vdW-DF2 relaxation of a slab in our DFT code (64 atoms): 29 s on 16 vCPUs (AMD EPYC).", "rev-vdW-DF2 single point on a slab in our DFT code, with a search for lower electronic states, 3 runs (64 to 70 atoms): 18 to 319 s each on 16 vCPUs (AMD EPYC).", "r²SCAN+rVV10 single point on a slab in our DFT code, with a search for lower electronic states, 2 runs (64 to 70 atoms): 115 to 120 s each on 16 vCPUs (AMD EPYC).", "optB88-vdW single point on a slab in our DFT code, with a search for lower electronic states, 2 runs (64 to 70 atoms): 35 to 49 s each on 16 vCPUs (AMD EPYC).", "RPBE single point on a slab in our DFT code, with a search for lower electronic states, 2 runs (64 to 70 atoms): 31 to 45 s each on 16 vCPUs (AMD EPYC).", "rev-vdW-DF2 force constants of an adsorbate by finite differences in our DFT code (70 atoms): 421 s on 16 vCPUs (AMD EPYC)."]}